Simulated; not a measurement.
{"formula": "Y3Ir9Sn3Si2", "space_group": "P-62m", "property": "Mössbauer parameters", "of": {"nucleus": "119Sn"}, "method": {"name": "r²SCAN", "program": "dft", "known_error": "In our tests its isomer shifts missed 27 measured ones by 0.12 mm/s on average, and its splittings were typically a quarter off, and too large for tin(II)."}, "notes": ["The parameters are for atoms at rest. Velocities are for the γ ray of 23.87 keV. The splitting has the sign of eQVzz, for the excited level's tabulated quadrupole moment Q of −132 mb (Stone, IAEA, INDC(NDS)-0833, 2021).", "The isomer shift is against CaSnO₃ or SnO₂, from the density at the nucleus by a straight line that is fitted to the measured shifts of 27 sites. How well it ranks similar crystals hasn't been tested.", "Spin–orbit coupling is left out, which can move the gradients at and beside Ir and Sn. In our tests it moved some heavy elements' by next to nothing, and Bi's in Bi₂Se₃ by over half."], "values": {"sites": {"Sn": {"isomer_shift_mm_per_s": 1.25, "quadrupole_splitting_mm_per_s": 0.26, "Vzz_1e21_V_per_m2": -2.8, "asymmetry": 0.8, "Vzz_axis": "at right angles to c"}}}, "structure": {"cell": {"a": 9.706, "c": 3.565}, "sites": [["Y", "3f", 0.4007, 0, 0], ["Ir", "3g", 0.164, 0, 0.5], ["Ir", "6k", 0.1855, 0.7033, 0.5], ["Sn", "3f", 0.7611, 0, 0], ["Si", "2c", "1/3", "2/3", 0]], "relaxed_in": "r²SCAN", "starting_structure": "a guess, made by putting other elements into another crystal's structure, and relaxing or resizing it with learned potentials"}, "ground_state": {"method": "r²SCAN", "program": "dft", "energy_above_hull_meV_per_atom": 26, "magnetic_order": "none"}, "notes_on_the_results": {"notes": ["At Sn, a coarser mesh of k-points changes the quadrupole splitting by 0.01 mm/s.", "By Löwdin's projections, Sn's valence shell holds 1.30 s and 2.81 p electrons, of which the p orbital along the axis of Vzz holds 0.98 electrons, and the two across it 0.92 each on average. These counts move charge from anions to cations, so they compare only between sites with like neighbours, and to about 0.03 electron. In our tests an imbalance of under 0.2 electron followed the gradient poorly. In a few test crystals an s electron was worth about +3.6 mm/s of shift, and a p electron −0.4."]}, "run_times": {"this_property": ["r²SCAN single point with electric field gradients (17 atoms, 882 k-points): 36 s on 16 vCPUs (Intel Xeon).", "r²SCAN single point with electric field gradients (17 atoms, 350 k-points): 92 s on 4 vCPUs (Intel Xeon).", "r²SCAN single point (17 atoms, 350 k-points): 2.7 min on 4 vCPUs (Intel Xeon).", "Together these used 26 vCPU-minutes."]}}